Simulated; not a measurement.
{"formula": "Ba8RhIn2", "space_group": "C2/m", "property": "electric field gradients and quadrupole couplings", "method": {"name": "r²SCAN", "program": "dft", "known_error": "In our tests on 74 crystals, none a known magnet or with a U, 83 quadrupole couplings lay typically 10% from the measured ones, but small ones can be far off, and in four salts with nearly degenerate d orbitals Fe's Mössbauer splittings were mostly 1.6 to 3 times too large."}, "notes": ["The gradients are for atoms at rest. Vzz is the tensor's principal value of largest size. A coupling is the size of eQVzz/h, for the isotope's tabulated quadrupole moment Q (Stone, IAEA, INDC(NDS)-0833, 2021). A site's number counts its element's sites in the structure's order.", "Spin–orbit coupling is left out, which can move the gradients at and beside In. In our tests it moved some heavy elements' by next to nothing, and Bi's in Bi₂Se₃ by over half.", "The gradients are those of the magnetic state, whose order, uneven filling of the orbitals or slight distortion can give a site a gradient or an asymmetry that the structure's symmetry forbids. Where it makes a site's atoms differ, the largest is given. An NQR line leaves out the hyperfine field of that order, which would split it.", "The remaining notes are on the crystal's structure and ground state.", "r²SCAN can give a metal moments that are too large, or that the real one lacks, and can choose the wrong order."], "caution": "Some of these results are doubtful; see the notes after them.", "values": {"sites": {"Ba1": {"Vzz_1e21_V_per_m2": 5.62, "asymmetry": 0.47, "isotope": "137Ba", "quadrupole_coupling_size_MHz": 32.1, "highest_NQR_line_MHz": 16.6}, "Ba2": {"Vzz_1e21_V_per_m2": 4.26, "asymmetry": 0.84, "isotope": "137Ba", "quadrupole_coupling_size_MHz": 24.3, "highest_NQR_line_MHz": 13.5}, "Ba3": {"Vzz_1e21_V_per_m2": 5.08, "asymmetry": 0.76, "isotope": "137Ba", "quadrupole_coupling_size_MHz": 29.0, "highest_NQR_line_MHz": 15.8}, "Ba4": {"Vzz_1e21_V_per_m2": -5.28, "asymmetry": 0.07, "isotope": "137Ba", "quadrupole_coupling_size_MHz": 30.1, "highest_NQR_line_MHz": 15.1}, "Rh": {"Vzz_1e21_V_per_m2": -7.69, "asymmetry": 0.63}, "In": {"Vzz_1e21_V_per_m2": 4.54, "asymmetry": 0.78, "Vzz_axis": "at 32° to its shortest bond (to Ba)", "isotope": "115In", "quadrupole_coupling_size_MHz": 84.7, "highest_NQR_line_MHz": 13.4}}}, "structure": {"cell": {"a": 20.569, "b": 6.159, "c": 7.965, "beta": 110.2}, "sites": [["Ba", "4i", 0.0951, 0, 0.3889], ["Ba", "4i", 0.1466, 0, 0.9364], ["Ba", "4i", 0.288, 0, 0.721], ["Ba", "4i", 0.4804, 0, 0.2127], ["Rh", "2a", 0, 0, 0], ["In", "4i", 0.321, 0, 0.3054]], "relaxed_in": "r²SCAN", "starting_structure": "a calculated one from the Alexandria database"}, "ground_state": {"method": "r²SCAN", "program": "dft", "energy_above_hull_meV_per_atom": 57, "magnetic_order": "ferromagnetic"}, "notes_on_the_results": {"notes": ["By Löwdin's projections, In's p orbital along the axis of Vzz holds 0.79 electrons, and the two across it 0.82 each on average. These counts move charge from anions to cations, so they compare only between sites with like neighbours, and to about 0.03 electron. In our tests an imbalance of under 0.2 electron followed the gradient poorly.", "At Ba1, Ba2, Ba3, Ba4 and Rh, a coarser mesh of k-points may change the gradient by up to a quarter, or by 0.04 × 10²¹ V/m² where it is small.", "Where the asymmetry is near 1, Vzz's sign and axis say little."]}, "run_times": {"this_property": ["r²SCAN single point with electric field gradients, 2 runs (11 atoms, spin-polarised): 62 s (200 k-points) and 2.2 min (432 k-points) on 16 vCPUs (Intel Xeon).", "r²SCAN single point (11 atoms, 200 k-points, spin-polarised): 55 s on 16 vCPUs (AMD EPYC).", "Together these used 67 vCPU-minutes."]}}